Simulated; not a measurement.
{"formula": "La3Ru2In3", "space_group": "C2/m", "property": "Mössbauer parameters", "of": {"nucleus": "99Ru"}, "method": {"name": "r²SCAN", "program": "dft", "known_error": "In our tests its isomer shifts missed 11 measured ones by 0.06 mm/s on average, of a range of 1.9."}, "notes": ["The parameters are for atoms at rest. Velocities are for the γ ray of 89.4 keV. The coupling is eQVzz, for the excited level's tabulated quadrupole moment Q of +231 mb (Stone, IAEA, INDC(NDS)-0833, 2021).", "The isomer shift is against Ru metal, from the density at the nucleus by a straight line that is fitted to the measured shifts of 11 sites. Four of those are complex ions, which we calculated in salts of our own choice. We haven't compared this nucleus's calculated couplings with measured ones.", "Spin–orbit coupling is left out, which can move the gradients at and beside In. In our tests it moved some heavy elements' by next to nothing, and Bi's in Bi₂Se₃ by over half."], "structure": {"cell": {"a": 16.627, "b": 4.94, "c": 5.072, "beta": 97.3}, "sites": [["La", "2a", 0, 0, 0], ["La", "4i", 0.1682, 0, 0.5644], ["Ru", "4i", 0.2074, 0, 0.0909], ["In", "2d", 0, 0.5, 0.5], ["In", "4i", 0.3641, 0, 0.9547]], "relaxed_in": "r²SCAN", "starting_structure": "a calculated one, made by putting other elements into a structure from the Materials Project or the Crystallography Open Database and relaxing it with the learned potential PET-OMat"}, "values": {"sites": {"Ru": {"isomer_shift_mm_per_s": -0.35, "quadrupole_coupling_mm_per_s": 1.29, "Vzz_1e21_V_per_m2": 16.7, "asymmetry": 0.69, "Vzz_axis": "along c (towards a neighbouring La)"}}}, "ground_state": {"method": "r²SCAN", "program": "dft", "energy_above_hull_meV_per_atom": 0, "magnetic_order": "none"}, "notes_on_the_results": {"notes": ["By Löwdin's projections, Ru's d orbitals hold 7.51 electrons, and dxy + dx²−y² − (dxz + dyz)/2 − dz² is −0.04, with z along the axis of Vzz. These counts move charge from anions to cations, so they compare only between sites with like neighbours, and to about 0.03 electron. A positive imbalance makes Vzz more positive, but uneven p orbitals, which aren't counted, often outweigh it."]}, "run_times": {"this_property": ["r²SCAN single point with electric field gradients, 2 runs (8 atoms): 19 s (972 k-points) and 33 s (2,000 k-points) on 16 vCPUs (AMD EPYC).", "r²SCAN single point (8 atoms, 420 k-points): 11 s on 16 vCPUs (AMD EPYC).", "Together these used 17 vCPU-minutes."]}}